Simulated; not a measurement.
{"formula": "K3Tl3ZnF8", "space_group": "R-3m", "property": "Bader charges", "method": {"name": "r²SCAN, with Bader's analysis of the density", "program": "our DFT code", "known_error": "In our tests on over 100 crystals, our DFT code's and VASP's mean charges of an element differed by 0.01 e in the median, and by about 0.3 e at most, in perchlorates, where our DFT code's match a calculation with all the electrons."}, "notes": ["A Bader charge is not an oxidation state: in a salt it's usually smaller, and in an alloy it also counts how the atoms share the space.", "Our own script averages the atoms' charges, and gives any maximum of the density on a bond between two like atoms of a non-metal or metalloid to those atoms.", "The values leave out spin–orbit coupling.", "The remaining notes are on the crystal's structure and ground state.", "Without spin–orbit coupling, the gap in r²SCAN of a halide of Tl or Pb is typically about 10% too narrow.", "With spin–orbit coupling a gap in r²SCAN is usually too narrow, so it needn't be nearer the real one than the gap without."], "values": {"mean_charges_e": {"K": 0.88, "Tl": 0.83, "Zn": 1.49, "F": -0.83}, "mean_basin_volumes_Å3": {"K": 19.2, "Tl": 29.2, "Zn": 8.9, "F": 15.7}}, "structure": {"cell": {"a": 7.429, "c": 18.878}, "sites": [["K", "9d", 0.5, 0, 0.5], ["Tl", "9e", 0.5, 0, 0], ["Zn", "3b", 0, 0, 0.5], ["F", "6c", 0, 0, 0.2436], ["F", "18h", 0.1322, 0.8678, 0.5626]], "relaxed_in": "r²SCAN", "starting_structure": "a calculated one from the Alexandria database"}, "ground_state": {"method": "r²SCAN", "program": "our DFT code", "energy_above_hull_meV_per_atom": 59, "magnetic_order": "none"}, "notes_on_the_results": {"notes": ["The basins leave out 7% of the cell, where the density is under 0.001 electrons per bohr³."]}, "run_times": {"this_property": ["Our DFT code, r²SCAN single point with Bader charges (15 atoms, 5×5×5 k-mesh): 26 s on 4 vCPUs (Intel Xeon)."]}}